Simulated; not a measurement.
{"formula": "Ca2Zn5Ga3", "space_group": "Ibam", "property": "electric field gradients and quadrupole couplings", "method": {"name": "r²SCAN", "program": "dft", "known_error": "In our tests on 74 crystals, 83 quadrupole couplings of various elements lay typically 10% from the measured ones, and within 25% four times in five, though small ones can be far off."}, "caution": "Some of these results are doubtful; see the notes after them.", "structure": {"cell": {"a": 10.743, "b": 11.778, "c": 5.907}, "sites": [["Ca", "8j", 0.2501, 0.3757, 0], ["Zn", "4a", 0, 0, 0.25], ["Zn", "8g", 0, 0.2504, 0.25], ["Zn", "8j", 0.1353, 0.6253, 0], ["Ga", "4b", 0.5, 0, 0.25], ["Ga", "8j", 0.1355, 0.1268, 0]], "relaxed_in": "r²SCAN", "starting_structure": "a calculated one from the Alexandria database"}, "values": {"sites": null}, "ground_state": {"method": "r²SCAN", "program": "dft", "energy_above_hull_meV_per_atom": 18, "magnetic_order": "none"}, "notes_on_the_results": {"notes": ["The gradients are for atoms at rest. Vzz is the tensor's principal value of largest size, in 10²¹ V/m², and η its asymmetry. C_Q is the size of eQVzz/h, for ⁶⁹Ga, which has spin 3/2 and Q = +171 mb (Stone, IAEA, INDC(NDS)-0833, 2021). A site's number counts its element's sites in the structure's order. None is given as a value, since a gradient at Ga didn't settle.", "At Ga1, Vzz = −4.37 along a and η = 0.46, so ⁶⁹Ga has C_Q = 18.1 MHz and its NQR line at 9.36 MHz.", "The gradient at Ga2 didn't settle, since its Vzz of about −0.58 changes by 0.17 on a coarser mesh of k-points.", "By Löwdin's projections, Ga1's p orbital along the axis of Vzz holds 1.12 electrons, and the two across it 0.95 each on average. These counts move charge from anions to cations, so they compare only between sites with like neighbours, and to about 0.03 electron. In our tests an imbalance of under 0.2 electron followed the gradient poorly.", "Vzz at other sites: Ca +1.12, Zn1 −1.41, Zn2 −1.48, Zn3 −1.31.", "At another element's site that isn't called unsure, a coarser mesh of k-points may change the gradient by up to a quarter, or by 0.04 × 10²¹ V/m² where it is small."]}, "run_times": {"this_property": ["r²SCAN single point with electric field gradients, 2 runs (20 atoms): 19 s (288 k-points) and 31 s (540 k-points) on 16 vCPUs (AMD EPYC).", "r²SCAN single point (20 atoms, 288 k-points): 33 s on 16 vCPUs (AMD EPYC).", "Together these used 22 vCPU-minutes."]}}